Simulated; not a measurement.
{"formula": "HfCuAs2", "space_group": "P4/nmm", "property": "Bader charges", "method": {"name": "r²SCAN, with Bader's analysis of the density", "program": "our DFT code", "known_error": "In our tests on over 100 crystals, our DFT code's and VASP's mean charges of an element differed by 0.01 e in the median, and by about 0.3 e at most, in perchlorates, where our DFT code's match a calculation with all the electrons."}, "notes": ["Sites are numbered by element in the order of the structure's list, and are given only where an element's atoms differ by 0.05 e or more.", "A Bader charge is not an oxidation state: in a salt it's usually smaller, and in an alloy it also counts how the atoms share the space.", "Our own script averages the atoms' charges, and gives any maximum of the density on a bond between two like atoms of a non-metal or metalloid to those atoms.", "Electrons between the atoms, as in an electride, count as an atom's unless the density has a maximum there.", "The values leave out spin–orbit coupling."], "structure": {"origin_choice": 2, "cell": {"a": 3.765, "c": 9.415}, "sites": [["Hf", "2c", 0.25, 0.25, 0.2811], ["Cu", "2a", 0.75, 0.25, 0], ["As", "2b", 0.75, 0.25, 0.5], ["As", "2c", 0.25, 0.25, 0.8222]], "relaxed_in": "r²SCAN", "starting_structure": "a calculated one from the Alexandria database"}, "values": {"mean_charges_e": {"Hf": 1.73, "Cu": 0.12, "As": -0.93}, "charges_of_unlike_sites_e": {"As1": -0.69, "As2": -1.16}, "mean_basin_volumes_Å3": {"Hf": 13.8, "Cu": 12.5, "As": 20.2}}, "ground_state": {"method": "r²SCAN", "program": "our DFT code", "energy_above_hull_meV_per_atom": 79, "magnetic_order": "none"}, "run_times": {"this_property": ["Our DFT code, r²SCAN single point with Bader charges (8 atoms, 726 k-points): 39 s on 4 vCPUs (Intel Xeon)."]}}